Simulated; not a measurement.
{"formula": "AgPdTe4", "space_group": "P2/m", "property": "plasma frequency and Fermi velocity", "method": {"name": "r²SCAN+rVV10", "program": "The DFT code and BoltzTraP2 26.3.1", "known_error": "In our tests on 28 metals, its plasma frequencies missed the measured ones by 13% in the median and were mostly too high, most of all in the magnets Fe and FeSn, at 1.7 and 2.6 times the measured."}, "notes": ["BoltzTraP2 interpolated the bands from 2703 irreducible k-points. The sums over the Fermi surface are at 300 K, without spin–orbit coupling. The plasma frequency is Drude's, unscreened. All electrons are taken to have one mean free path λ, which isn't calculated. Correlations that make electrons heavier are left out."], "structure": {"cell": {"a": 5.097, "b": 4.085, "c": 7.369, "beta": 90.85}, "sites": [["Ag", "1a", 0, 0, 0], ["Pd", "1f", 0, 0.5, 0.5], ["Te", "2m", 0.2733, 0, 0.675], ["Te", "2n", 0.2882, 0.5, 0.2058]], "relaxed_in": "r²SCAN+rVV10", "starting_structure": "a calculated one from the Open Quantum Materials Database"}, "values": {"plasma_frequency_eV": 5.48, "rms_fermi_velocity_1e5_m_per_s": 8.04, "resistivity_times_mean_free_path_1e-16_ohm_m2": 14.0, "lowest_plasma_frequency_eV": 3.58, "highest_plasma_frequency_eV": 6.36, "resistivity_times_mean_free_path_along_best_axis_1e-16_ohm_m2": 10.9, "resistivity_times_mean_free_path_along_worst_axis_1e-16_ohm_m2": 25.3}, "ground_state": {"method": "r²SCAN+rVV10", "program": "dft", "energy_above_hull_meV_per_atom": 27, "magnetic_order": "none"}, "notes_on_the_results": {"notes": ["The plasma frequency is 6.36 eV at 17° from the normal to the bc plane, 6.06 along b and 3.58 at 17° from c, with a root mean square of 5.48. On their own k-mesh, these sums have 0.45 states per eV and atom at the Fermi level.", "The resistivity times λ is 10.9 × 10⁻¹⁶ Ω m² at 15° from the normal to the bc plane, 12.1 along b and 25.3 at 15° from c, with a harmonic mean of 14.0."]}, "run_times": {"this_property": ["r²SCAN+rVV10 single point with band energies, 8 runs (6 atoms, 280 k-points): from 8 s (bands at 140 k-points) to 26 s (bands at 1,351 k-points) on 16 vCPUs, summing to 2.1 min.", "BoltzTraP2, band interpolation and Boltzmann transport, 4 runs (6 atoms, 5 bands): from 8 s (140 irreducible k-points) to 41 s (2,703 irreducible k-points) on 4 vCPUs (AMD EPYC), summing to 65 s.", "Together these used 37 vCPU-minutes."]}}